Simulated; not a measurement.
{"formula": "Sr2CdO2Br2", "space_group": "C2/m", "property": "orbital make-up of the electronic states", "method": {"name": "r²SCAN, with Löwdin's projections of the states", "program": "our DFT code", "known_error": "In our tests on 61 crystals, our DFT code and VASP agreed within 0.05 eV on a centre and 1 point on a share nine times in ten, but another choice of orbitals often changes a share by 10 to 60% of itself, and typically moves a centre by 0.1 eV, or by 0.3 for an early metal's d and 0.7 for a metal's p."}, "notes": ["Our DFT code projects the states on free atoms' orbitals, made orthogonal by Löwdin's method, and our own script averages over energy, so counts and shares are approximate.", "A shell's centre is the mean energy of the middle 80% of its filled states, over all its element's atoms, and its marks are the means around their 10% and 90% points. Its count includes its share of the bonds, so a formally empty shell has one too.", "What a shell has below the lowest energy that is counted, as in the 2s bands of N, O and F, is left out, so its count can be short.", "In our tests against measurement (in arXiv:1505.05245 and arXiv:2007.11150), r²SCAN put the d states of Zn and Cd 1.6 to 3.2 eV too high.", "Energies are from the valence-band top, and states are counted down to −12 eV, or −17 for Cd 4d. A shell may have gaps between its marks, so its centre is a mean and needn't be a level. Weight in a distant band can pull a mark far out, and the centre too.", "The shares of the highest filled and the lowest empty state are means over any states that are degenerate with them. Those within 0.3 eV can differ, since a flatter band nearby can outweigh that state.", "The empty d shell of Sr is projected on for the shares, and not for the counts.", "The d shell of Sr is wide enough to take in part of the neighbours' states, so its weight in the filled states can be too high.", "These states are calculated without spin–orbit coupling, which would split Br 4p.", "The remaining notes are on the crystal's structure and ground state.", "The gap in r²SCAN is typically 20 to 30% too narrow, by our tests."], "caution": "Some of these results are doubtful; see the notes after them.", "values": {"filled_shells": {"Cd 4d": {"electrons_per_atom": 9.9, "centre_eV": -6.63, "lower_mark_eV": -6.7, "upper_mark_eV": -6.1}, "O 2p": {"electrons_per_atom": 5.3, "centre_eV": -0.77, "lower_mark_eV": -2.5, "upper_mark_eV": -0.2}, "Br 4p": {"electrons_per_atom": 5.7, "centre_eV": -1.81, "lower_mark_eV": -2.9, "upper_mark_eV": -0.6}}, "shares_within_0.3_eV_of_the_valence_band_top_percent": {"O 2p": 74, "Br 4p": 14, "Sr 4d": 5, "Cd 4d": 3, "the rest": 4}, "shares_within_0.3_eV_of_the_conduction_band_bottom_percent": {"O 2p": 12, "Br 4p": 3, "Cd 4d": 3, "Sr 4d": 1, "the rest": 81}, "shares_of_the_highest_filled_state_percent": {"O 2p": 66, "Br 4p": 23, "Cd 4d": 4, "Sr 4d": 2, "the rest": 5}, "shares_of_the_lowest_empty_state_percent": {"O 2p": 11, "Cd 4d": 3, "Br 4p": 1, "Sr 4d": 1, "the rest": 84}}, "structure": {"cell": {"a": 12.226, "b": 4.031, "c": 7.83, "beta": 122.52}, "sites": [["Sr", "4i", 0.1966, 0, 0.7682], ["Cd", "2a", 0, 0, 0], ["O", "4i", 0.1857, 0, 0.0699], ["Br", "4i", 0.426, 0, 0.6449]], "relaxed_in": "r²SCAN", "starting_structure": "a guess, made by putting other elements into another crystal's structure, and relaxing or resizing it with learned potentials"}, "ground_state": {"method": "r²SCAN", "program": "our DFT code", "energy_above_hull_meV_per_atom": 0, "magnetic_order": "none"}, "notes_on_the_results": {"notes": ["The rest of the states lies in shells that aren't named, such as most elements' outer s, or in no orbital, as between the atoms. At the conduction-band bottom it is so large that the named shells are a poor description. Most metals' empty p shells aren't projected on, so their neighbours' counts and shares take in part of that weight."]}, "run_times": {"this_property": ["Our DFT code, r²SCAN single point with density of states, 2 runs (7 atoms, 7×7×7 k-mesh, 16×16×16 k-mesh for the density of states): 60 to 61 s each on 16 vCPUs (Intel Xeon).", "Of these, the runs added for the analysis of the shells (methods run: r²SCAN) used 16 vCPU-minutes.", "Of these, the runs added for the analysis of the band edges (methods run: r²SCAN) used 16 vCPU-minutes.", "A calculation may also rest on runs that weren't added for it."]}}